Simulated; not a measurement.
{"formula": "BaSrAg2Bi2", "space_group": "P-3m1", "property": "electric field gradients and quadrupole couplings", "method": {"name": "r²SCAN+rVV10", "program": "dft", "known_error": "In our tests on 74 crystals, 83 quadrupole couplings of various elements lay typically 10% from the measured ones, and within 25% four times in five, though small ones can be far off."}, "notes": ["The gradients are for atoms at rest. Vzz is the tensor's principal value of largest size. A coupling is the size of eQVzz/h, for the isotope's tabulated quadrupole moment Q (Stone, IAEA, INDC(NDS)-0833, 2021, and for Bi arXiv:2503.19488). The gradients are calculated with harder PAW data than usual, which can change the gradients at elements other than Bi by about a tenth.", "Spin–orbit coupling is left out, which can move the gradients at and beside Bi. In our tests it moved some heavy elements' by next to nothing, and Bi's in Bi₂Se₃ by over half."], "caution": "Some of these results are doubtful; see the notes after them.", "values": {"sites": {"Ba": {"Vzz_1e21_V_per_m2": 0.29, "asymmetry": 0.0, "isotope": "137Ba", "quadrupole_coupling_size_MHz": 1.66, "highest_NQR_line_MHz": 0.83}, "Sr": {"Vzz_1e21_V_per_m2": 0.43, "asymmetry": 0.0, "isotope": "87Sr", "quadrupole_coupling_size_MHz": 3.19, "highest_NQR_line_MHz": 0.531}, "Ag": {"Vzz_1e21_V_per_m2": 14.1, "asymmetry": 0.0}, "Bi": {"Vzz_1e21_V_per_m2": -32.6, "asymmetry": 0.0, "Vzz_axis": "along c", "isotope": "209Bi", "quadrupole_coupling_size_MHz": 332, "highest_NQR_line_MHz": 55.4}}}, "structure": {"cell": {"a": 4.919, "c": 8.874}, "sites": [["Ba", "1a", 0, 0, 0], ["Sr", "1b", 0, 0, 0.5], ["Ag", "2d", "1/3", "2/3", 0.2754], ["Bi", "2d", "1/3", "2/3", 0.7428]], "relaxed_in": "r²SCAN+rVV10", "starting_structure": "a calculated one from the Open Quantum Materials Database"}, "ground_state": {"method": "r²SCAN+rVV10", "program": "dft", "energy_above_hull_meV_per_atom": 0, "magnetic_order": "none"}, "notes_on_the_results": {"notes": ["By Löwdin's projections, Bi's p orbital along the axis of Vzz holds 1.43 electrons, and the two across it 1.29 each on average. These counts move charge from anions to cations, so they compare only between sites with like neighbours, and to about 0.03 electron. In our tests an imbalance of under 0.2 electron followed the gradient poorly.", "At Ba, Sr and Ag, a coarser mesh of k-points may change the gradient by up to a quarter, or by 0.04 × 10²¹ V/m² where it is small.", "The remaining notes are on the crystal's structure and ground state.", "The crystal's relaxation began in space group P3m1 with 6 atoms in the primitive cell, and ended within 0.03 Å of the higher symmetry of space group P-3m1.", "The ground state's bands, in r²SCAN+rVV10, touch or overlap only slightly, and that functional can close a real gap."]}, "run_times": {"this_property": ["r²SCAN+rVV10 single point with electric field gradients, 2 runs (6 atoms, 800 eV cutoff): 35 s (1,183 k-points) and 59 s (2,890 k-points) on 16 vCPUs (AMD EPYC).", "r²SCAN+rVV10 single point (6 atoms, 576 k-points): 27 s on 4 vCPUs (AMD EPYC).", "Together these used 27 vCPU-minutes."]}}